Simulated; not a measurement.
{"formula": "BaBi2S4", "space_group": "P-6", "property": "effective masses", "method": {"name": "r²SCAN+rVV10 without spin–orbit coupling or phonons, as the bare bands' conductivity masses, averaged over each edge's carriers at 300 K", "program": "The DFT code and BoltzTraP2 26.3.1"}, "notes": ["A carrier's mass is the harmonic mean over directions.", "The distance to the next band is the least at one k-point, among the states within 0.1 eV of the edge.", "Spin–orbit coupling on its heavy atoms can change the masses markedly.", "Coordinates of k are in the reciprocal axes of the conventional cell.", "The remaining notes are on the crystal's structure and ground state.", "Without spin–orbit coupling, the gap in r²SCAN+rVV10 of a compound of Pb, Bi or Po can be far wider than the real one, as it is in PbTe and Bi₂Te₃.", "With spin–orbit coupling a gap in r²SCAN+rVV10 is usually too narrow, so it needn't be nearer the real one than the gap without."], "caution": "Some of these results are doubtful; see the notes after them.", "values": {"electron_mass_mₑ": 0.52, "electron_masses_by_direction_mₑ": {"in the ab plane": 8.4, "along c": 0.18}, "electron_density_of_states_mass_mₑ": 1.4, "effective_density_of_conduction_states_at_300_K_per_cm3": 4.3e+19, "conduction_bottom_at": "M", "distance_to_the_next_conduction_band_eV": 0.01, "hole_mass_mₑ": 3.1, "hole_masses_by_direction_mₑ": {"in the ab plane": 4.3, "along c": 2.0}, "hole_density_of_states_mass_mₑ": 6.7, "effective_density_of_valence_states_at_300_K_per_cm3": 4.4e+20, "valence_top_at": "near k = (0, 0, 0.37)", "distance_to_the_next_valence_band_eV": 0.0}, "structure": {"cell": {"a": 21.757, "c": 4.137}, "sites": [["Ba", "1a", 0, 0, 0], ["Ba", "1c", "1/3", "2/3", 0], ["Ba", "1f", "2/3", "1/3", 0.5], ["Ba", "3j", 0.0965, 0.2524, 0], ["Ba", "3k", 0.5121, 0.4272, 0.5], ["Bi", "3j", 0.1341, 0.4757, 0], ["Bi", "3j", 0.3017, 0.2924, 0], ["Bi", "3j", 0.4494, 0.2264, 0], ["Bi", "3k", 0.1371, 0.6716, 0.5], ["Bi", "3k", 0.2174, 0.1053, 0.5], ["Bi", "3k", 0.3672, 0.0411, 0.5], ["S", "3j", 0.0308, 0.5999, 0], ["S", "3j", 0.1694, 0.1514, 0], ["S", "3j", 0.2291, 0.7336, 0], ["S", "3j", 0.2904, 0.0649, 0], ["S", "3j", 0.4397, 0.0178, 0], ["S", "3j", 0.56, 0.3491, 0], ["S", "3k", 0.0178, 0.1246, 0.5], ["S", "3k", 0.0883, 0.7702, 0.5], ["S", "3k", 0.0988, 0.3715, 0.5], ["S", "3k", 0.1912, 0.578, 0.5], ["S", "3k", 0.3754, 0.2653, 0.5], ["S", "3k", 0.4985, 0.1824, 0.5]], "relaxed_in": "r²SCAN+rVV10", "starting_structure": "a calculated one from the Materials Project"}, "ground_state": {"method": "r²SCAN+rVV10", "program": "dft", "energy_above_hull_meV_per_atom": 0, "magnetic_order": "none"}, "notes_on_the_results": {"notes": ["With spin–orbit coupling the conduction bottom is at K, so the electrons' masses may differ from these.", "The remaining notes are on the crystal's structure and ground state.", "The ground state's band edges weren't searched for again with spin–orbit coupling, so its gap with that may be too wide."], "on_the_method": {"known_error": "We have no test on bands as narrow as its holes', whose masses depend strongly on the functional, and whose real carriers often hop as small polarons."}}, "run_times": {"this_property": ["r²SCAN+rVV10 single point with band energies, 7 runs (63 atoms, 24 k-points): from 35 s (bands at 1 k-point) to 16 min (bands at 320 k-points) on 16 vCPUs (Intel Xeon), summing to 58 min.", "BoltzTraP2, band interpolation and Boltzmann transport (63 atoms, 17 bands, 388 irreducible k-points): 8 s on 4 vCPUs (Intel Xeon).", "Together these used 16 vCPU-hours."]}}